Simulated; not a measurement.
{"layers_of": "CH", "formula": "CH", "series": "Only the coverage changes.", "face": "Ni₂Al₃(10-11)", "about": "Part of a network of reactions for the thermal atomic layer deposition of Ni2Al3 on itself. The slab was cut from the crystal at rev-vdW-DF2's lattice (a = 4.023, c = 4.895 Å), and is 8.5 Å thick, with its lowest 56% of atoms held and Al outermost. In rev-vdW-DF2 it had the lowest surface energy of 27 endings of 9 low-index faces that aren't polar, each in its smallest cell, at chemical potentials midway between those of the film's equilibria with its two neighbouring solids. In rev-vdW-DF2's tests of this slab with Cl, CO and an adatom, a finer k-mesh than the energies' moved an energy of adsorption by up to 0.01 eV (0.9%), a wider cell (where the site was the same) by 0.01 eV (0.9%), and more held layers by 0.04 eV (2.9%), where the percentages are of those energies' mean size.", "method": "Plane-wave PAW DFT in our DFT code. rev-vdW-DF2 made the structures and vibrations, from starts that learned potentials proposed, and r²SCAN+rVV10, optB88-vdW and RPBE are single points on those structures. optB88-vdW is close kin to rev-vdW-DF2, so their agreement shows little. RPBE has no dispersion, so it binds large fragments too weakly, to the slab and to each other. A star marks what is adsorbed. Energies are electronic, with no zero-point energy unless they say so. PET-MAD ran with D3 dispersion. The slab is Al60Ni30, with its lowest 50 atoms held, in a cell of 1.21 nm² by 25 Å, with a dipole correction. Its k-mesh is 2×2 shifted for structures and 3×3 for energies, which are extrapolated from a Gaussian smearing of 0.2 eV. Each energy had a search for lower electronic states. rev-vdW-DF2's also tested for a magnet, and the other methods have spin only where it found one. Each layer is the lowest that was found with every copy whole and touching the slab, and with no atom of the slab over about 1.8 Å from its site. It has to repeat with the cell, so an order that doesn't fit is missed. Copies may not come within bonding distance, of about 1.25 single bonds, except by metal, Si or B atoms, or as bare P. Nothing here tests a layer against breaking up, or against a compound of the film.", "known_errors": ["Against 9 binding energies of H, O and small molecules on Ru, Rh and Ir, derived from measurements, the mean absolute error was 0.33 eV (29% of the mean size) in rev-vdW-DF2, 0.49 (43%) in r²SCAN+rVV10, 0.33 (29%) in optB88-vdW and 0.29 (25%) in RPBE. In rev-vdW-DF2, all of them were too strong. RPBE's error is mostly that of NH₃ and two alkanes, which it binds too weakly or not at all. In rev-vdW-DF2, 7 differences between them of over 0.2 eV (0.61 on average) were 25% off, and 100% had the right sign. So rev-vdW-DF2 missed our pass mark (0.2 eV and 25%, with differences under 50% off and 85% right in sign). Trends between faces are barely tested. No measured case had a halogen, a precursor or a large ligand, or was on Mo or a compound.", "Against the 7 densest layers seen in vacuum on Ru and Rh, the mean absolute error was 0.10 of a layer (17% of the mean size) in rev-vdW-DF2, 0.14 (23%) in r²SCAN+rVV10, 0.10 (17%) in optB88-vdW and 0.08 (14%) in RPBE. Ours end where one more molecule binds by under 30 kT, partly at assumed temperatures, and Cl's and Br's were 56% and 31% too dense in rev-vdW-DF2, though slow sticking may limit the measured ones. Against 2 measured falls of binding with coverage on Ru, the mean absolute error was 0.18 eV (41% of the mean size) in rev-vdW-DF2, 0.15 (34%) in r²SCAN+rVV10, 0.18 (40%) in optB88-vdW and 0.07 (16%) in RPBE. So rev-vdW-DF2 met our pass mark (20% in the layers, and 0.2 eV and 50% in the falls). No measured case was of a large ligand, or on Mo or a compound.", "For 42 random fragments and faces, a search twice as long from another seed differed by 0.010 eV a copy on average over 216 counts (4% of their mean change with coverage), and 0.24 at worst, where no atom of the slab had moved by over 0.8 Å. Where one had, it was 0.037 eV a copy on average over 69 counts (11% of their mean change with coverage), and 0.23 at worst.", "In 54 random cases with no spin in the narrower cells, VASP's r²SCAN+rVV10 gave the changes in a copy's mean energy with coverage within 0.011 eV of this program's on average (2.4% of their mean size), and 0.05 eV at worst."], "search": "At each count the learned potential PET-MAD began 80 to 96 relaxations, of ordered and random arrangements and of changes to the lowest. Another learned potential also ranked the lowest, with short anneals. DFT relaxed up to 4 of each count, and a lower one may exist.", "reaction": "CH4(g) → CH* + 1.5 H2(g)", "how_to_read": "A further copy's energy is the mean for those added since the row before. Structures have z from the clean slab's highest atom. Distances between copies leave out H. Only the last listed copy vibrates, with everything else still, and it needn't be a typical one.", "clean_face_in_rev-vdW-DF2": {"sides_Å": [[11.72, 0.0], [-5.55, 10.32]], "repeats_of_its_smallest_cell": 5, "work_function_eV": 3.87, "highest_atoms_Å": "Ni -1.27 9.65 -1.27; Ni 0.83 1.39 -1.27; Ni 2.19 7.58 -1.27; Ni 5.64 5.52 -1.28; Ni 9.09 3.45 -1.27; Ni 6.43 2.92 -1.21; Ni 2.98 4.98 -1.21; Ni 9.88 0.86 -1.21; Ni -3.93 9.11 -1.21; Ni -0.48 7.05 -1.21; Al 5.34 1.11 0.00; Al 1.90 3.17 0.00; Al 3.25 9.36 0.00; Al 6.70 7.30 0.00; Al -1.56 5.23 0.00; Al 7.98 1.59 -0.06; Al 4.53 3.67 -0.06; Al 5.88 9.85 -0.06; Al -2.38 7.78 -0.06; Al 1.07 5.72 -0.06; Al 0.63 8.89 -0.01; Al 2.72 0.63 0.00; Al 4.08 6.82 0.00; Al 7.53 4.76 -0.01; Al -0.73 2.70 -0.01"}, "layers": [{"copies": 1, "per_nm²": 0.8, "each_further_copy_eV": {"rev-vdW-DF2": 0.09, "r²SCAN+rVV10": 0.0, "optB88-vdW": 0.03, "RPBE": 0.41, "range": "0.41 eV, 309% of their mean size (0.09 eV without RPBE)", "signs": "too near zero to tell"}, "in_rev-vdW-DF2": {"copies_by_their_bonds": {"C to 4 Al": 1}, "bonds_to_the_slab_Å": {"C–Al": "2.04 to 2.11"}, "mean_bader_charge_e": -2.29, "work_function_eV": 3.75, "largest_move_of_a_slab_atom_Å": 0.09, "the_last_copy's_wavenumbers_cm-1": "420 450 484 718 736 2959", "structure_Å": "C 10.53 -1.98 0.88; H 10.55 -1.95 1.99"}}, {"copies": 5, "per_nm²": 4.1, "each_further_copy_eV": {"rev-vdW-DF2": 0.26, "r²SCAN+rVV10": 0.18, "optB88-vdW": 0.2, "RPBE": 0.58, "range": "0.40 eV, 131% of their mean size (0.08 eV without RPBE)", "signs": "agree"}, "mean_of_all_copies_eV": {"rev-vdW-DF2": 0.22, "r²SCAN+rVV10": 0.14, "optB88-vdW": 0.17, "RPBE": 0.54}, "in_rev-vdW-DF2": {"copies_by_their_bonds": {"C to 4 Al": 5}, "bonds_to_the_slab_Å": {"C–Al": "2.04 to 2.19"}, "to_the_nearest_other_copy_Å": "4.02", "mean_bader_charge_e": -2.25, "work_function_eV": 3.44, "largest_move_of_a_slab_atom_Å": 0.08, "the_last_copy's_wavenumbers_cm-1": "333 444 479 702 726 2942", "structure_Å": "C 4.97 8.32 0.91; H 4.99 8.36 2.02; C -3.29 6.26 0.91; H -3.27 6.30 2.02; C 0.16 4.20 0.91; H 0.19 4.24 2.02; C 3.62 2.14 0.91; H 3.64 2.17 2.02; C 1.52 10.39 0.91; H 1.54 10.42 2.02"}}, {"copies": 6, "per_nm²": 5.0, "each_further_copy_eV": {"rev-vdW-DF2": 1.5, "r²SCAN+rVV10": 1.64, "optB88-vdW": 1.44, "RPBE": 1.91, "range": "0.47 eV, 29% of their mean size (0.20 eV without RPBE)", "signs": "agree"}, "mean_of_all_copies_eV": {"rev-vdW-DF2": 0.44, "r²SCAN+rVV10": 0.39, "optB88-vdW": 0.38, "RPBE": 0.77}, "in_rev-vdW-DF2": {"copies_by_their_bonds": {"C to 4 Al": 5, "C to 4 Al and 1 Ni": 1}, "bonds_to_the_slab_Å": {"C–Al": "1.95 to 2.51", "C–Ni": "2.15"}, "to_the_nearest_other_copy_Å": "3.16 to 4.02", "mean_bader_charge_e": -2.2, "work_function_eV": 3.51, "largest_move_of_a_slab_atom_Å": 0.25, "the_last_copy_is_bonded": "C to 4 Al", "the_last_copy's_wavenumbers_cm-1": "334 447 511 722 733 2936", "structure_Å": "C 0.17 4.21 0.90; H 0.19 4.25 2.01; C 7.07 0.05 0.89; H 7.07 0.09 2.00; C 3.60 2.12 0.89; H 3.64 2.14 2.00; C 6.58 3.17 0.82; H 6.31 2.72 1.80; C 4.98 8.34 0.90; H 5.01 8.37 2.01; C -3.25 6.33 0.91; H -3.24 6.35 2.02"}}, {"copies": 7, "per_nm²": 5.8, "each_further_copy_eV": {"rev-vdW-DF2": 1.45, "r²SCAN+rVV10": 1.61, "optB88-vdW": 1.38, "RPBE": 1.86, "range": "0.48 eV, 30% of their mean size (0.23 eV without RPBE)", "signs": "agree"}, "mean_of_all_copies_eV": {"rev-vdW-DF2": 0.58, "r²SCAN+rVV10": 0.56, "optB88-vdW": 0.52, "RPBE": 0.93}, "in_rev-vdW-DF2": {"copies_by_their_bonds": {"C to 4 Al": 5, "C to 4 Al and 1 Ni": 2}, "bonds_to_the_slab_Å": {"C–Al": "1.96 to 2.52", "C–Ni": "2.14"}, "to_the_nearest_other_copy_Å": "3.17 to 3.68", "mean_bader_charge_e": -2.17, "work_function_eV": 3.58, "largest_move_of_a_slab_atom_Å": 0.43, "the_last_copy_is_bonded": "C to 4 Al and 1 Ni", "the_last_copy's_wavenumbers_cm-1": "366 391 530 568 731 2936", "structure_Å": "C 4.94 8.27 0.89; H 4.95 8.29 1.99; C -3.29 6.27 0.88; H -3.28 6.29 1.99; C 3.67 2.21 0.90; H 3.68 2.24 2.01; C 10.08 1.09 0.85; H 9.71 0.72 1.82; C 0.21 4.28 0.90; H 0.23 4.30 2.01; C 7.08 0.07 0.88; H 7.09 0.09 1.99; C -3.81 9.39 0.85; H -3.97 8.89 1.82"}}, {"copies": 10, "per_nm²": 8.3, "each_further_copy_eV": {"rev-vdW-DF2": 1.62, "r²SCAN+rVV10": 1.79, "optB88-vdW": 1.56, "RPBE": 2.04, "range": "0.48 eV, 27% of their mean size (0.23 eV without RPBE)", "signs": "agree"}, "mean_of_all_copies_eV": {"rev-vdW-DF2": 0.89, "r²SCAN+rVV10": 0.93, "optB88-vdW": 0.83, "RPBE": 1.26}, "in_rev-vdW-DF2": {"copies_by_their_bonds": {"C to 4 Al and 1 Ni": 5, "C to 4 Al": 5}, "bonds_to_the_slab_Å": {"C–Al": "1.95 to 2.48", "C–Ni": "2.12"}, "to_the_nearest_other_copy_Å": "3.11", "mean_bader_charge_e": -2.12, "work_function_eV": 3.83, "largest_move_of_a_slab_atom_Å": 0.43, "the_last_copy_is_bonded": "C to 4 Al and 1 Ni", "the_last_copy's_wavenumbers_cm-1": "376 379 540 574 724 2946", "structure_Å": "C -3.77 9.38 0.84; H -4.03 8.94 1.81; C 6.59 3.19 0.84; H 6.33 2.75 1.81; C -3.26 6.30 0.86; H -3.26 6.30 1.97; C 3.65 2.18 0.86; H 3.65 2.18 1.97; C -0.32 7.31 0.84; H -0.58 6.87 1.81; C 3.14 5.25 0.84; H 2.88 4.81 1.81; C 5.00 8.37 0.86; H 5.00 8.37 1.97; C 7.10 0.11 0.86; H 7.10 0.11 1.97; C 0.19 4.24 0.86; H 0.19 4.24 1.97; C 10.05 1.12 0.84; H 9.78 0.68 1.81"}}, {"copies": 11, "per_nm²": 9.1, "each_further_copy_eV": {"rev-vdW-DF2": 3.14, "r²SCAN+rVV10": 3.25, "optB88-vdW": 3.03, "RPBE": 3.94, "range": "0.91 eV, 27% of their mean size (0.22 eV without RPBE)", "signs": "agree"}, "mean_of_all_copies_eV": {"rev-vdW-DF2": 1.1, "r²SCAN+rVV10": 1.14, "optB88-vdW": 1.03, "RPBE": 1.51}, "in_rev-vdW-DF2": {"copies_by_their_bonds": {"C to 4 Al": 4, "C to 4 Al and 1 Ni": 3, "C to 3 Al and 1 Ni": 2, "C to 3 Al and 2 Ni": 1, "C to 3 Al": 1}, "bonds_to_the_slab_Å": {"C–Al": "1.89 to 2.49", "C–Ni": "2.00 to 2.32"}, "to_the_nearest_other_copy_Å": "2.96 to 3.39", "mean_bader_charge_e": -2.13, "work_function_eV": 3.77, "largest_move_of_a_slab_atom_Å": 0.59, "the_last_copy_is_bonded": "C to 4 Al", "the_last_copy's_wavenumbers_cm-1": "429 535 624 797 824 2860", "structure_Å": "C -3.74 9.53 0.86; H -3.86 9.02 1.84; C 8.29 3.21 0.34; H 8.25 3.59 1.39; C 5.62 5.21 0.62; H 5.91 5.68 1.57; C 4.96 8.20 0.88; H 5.00 8.23 2.00; C -0.20 4.32 0.84; H -0.04 4.37 1.93; C 10.22 0.94 0.81; H 9.71 0.58 1.73; C 2.67 5.05 0.76; H 2.77 4.54 1.74; C 4.07 1.98 1.03; H 4.05 1.99 2.13; C 7.16 -0.11 0.92; H 7.14 -0.07 2.02; C -0.44 7.35 0.87; H -0.72 6.95 1.86; C -3.30 6.47 0.74; H -3.33 6.39 1.85"}}, {"copies": 12, "per_nm²": 9.9, "mean_of_all_copies_eV": {"rev-vdW-DF2": 1.21, "r²SCAN+rVV10": 1.27, "optB88-vdW": 1.14, "RPBE": 1.63}, "in_rev-vdW-DF2": {"copies_by_their_bonds": {"C to 4 Al": 4, "C to 3 Al": 2, "C to 4 Al and 1 Ni": 2, "C to 3 Al and 1 Ni": 2, "C to 3 Al and 2 Ni; H to 1 Al": 1, "C to 3 Al and 2 Ni": 1}, "bonds_to_the_slab_Å": {"C–Al": "1.88 to 2.51", "C–Ni": "1.98 to 2.34", "H–Al": "2.00"}, "to_the_nearest_other_copy_Å": "2.94 to 3.32", "mean_bader_charge_e": -2.09, "work_function_eV": 3.89, "largest_move_of_a_slab_atom_Å": 1.34, "the_last_copy_is_bonded": "C to 3 Al and 1 Ni", "the_last_copy's_wavenumbers_cm-1": "420 511 641 684 851 2817", "structure_Å": "C -0.56 7.96 1.54; H -0.51 8.14 2.63; C 2.18 6.07 0.35; H 2.66 6.18 1.37; C -3.45 6.47 0.87; H -3.33 6.44 1.98; C 10.13 1.06 0.77; H 9.66 0.71 1.71; C 4.23 1.91 1.06; H 4.24 2.01 2.16; C -3.79 9.52 0.80; H -3.85 9.01 1.79; C 5.20 5.21 0.94; H 5.21 5.82 1.86; C 4.97 8.35 0.83; H 4.97 8.32 1.95; C 7.23 0.03 0.79; H 7.20 0.10 1.90; C 8.13 3.46 0.23; H 8.46 3.13 1.25; C -0.47 4.53 0.92; H -0.49 4.35 2.02; C 1.24 2.21 0.33; H 0.93 1.83 1.33"}}, {"copies": 13, "per_nm²": 10.8, "mean_of_all_copies_eV": {"rev-vdW-DF2": 1.36, "r²SCAN+rVV10": 1.42, "optB88-vdW": 1.29, "RPBE": 1.81}, "in_rev-vdW-DF2": {"copies_by_their_bonds": {"C to 3 Al": 3, "C to 3 Al and 1 Ni": 3, "C to 4 Al and 1 Ni": 3, "C to 4 Al": 2, "C to 3 Al and 2 Ni; H to 1 Al": 1, "C to 3 Al and 2 Ni": 1}, "bonds_to_the_slab_Å": {"C–Al": "1.85 to 2.42", "C–Ni": "2.00 to 2.26", "H–Al": "1.89"}, "to_the_nearest_other_copy_Å": "2.97 to 3.17", "mean_bader_charge_e": -2.11, "work_function_eV": 3.79, "largest_move_of_a_slab_atom_Å": 1.52, "the_last_copy_is_bonded": "C to 3 Al and 2 Ni", "the_last_copy's_wavenumbers_cm-1": "391 453 663 766 789 2758", "structure_Å": "C 6.06 8.67 1.26; H 5.84 8.40 2.30; C -3.18 6.26 0.74; H -3.21 6.23 1.85; C -0.20 7.43 0.81; H -0.69 7.05 1.74; C 4.29 2.33 1.06; H 4.05 2.27 2.13; C 9.97 0.98 0.99; H 10.69 0.64 1.76; C 5.61 5.60 0.60; H 5.96 5.92 1.60; C 6.63 0.17 1.47; H 5.97 0.13 2.34; C -0.23 4.25 0.84; H -0.14 4.22 1.95; C 2.94 8.16 0.42; H 2.60 7.88 1.45; C 7.64 2.86 0.22; H 7.45 3.41 1.21; C 2.65 5.00 0.71; H 2.87 4.47 1.66; C 1.20 1.66 0.63; H 0.74 1.94 1.59; C -2.53 9.62 0.26; H -2.13 9.38 1.28"}}], "denser_layers": "With 14 copies PET-MAD's relaxations left no such layer: two copies came within bonding distance (32 starts). DFT didn't try that count. So the last row is where the search ended, and a real layer may saturate before or after it.", "unevenness": "In rev-vdW-DF2 these counts lie above patches of a thinner and a denser layer: 11 (0.36 eV a cell). Either the copies gather into islands, or the denser layer rebuilds the face, or the cell or the search missed a lower arrangement.", "whether_the_methods_agree_on_further_copies": {"margin_eV": 0.05, "on_each_member's_sign": {"agree": 5, "disagree": 0, "too_close_to_tell": 1}, "on_each_pair's_order": {"agree": 14, "disagree": 0, "too_close_to_tell": 1}}, "doubts": ["Some of these results are doubtful; see the notes after them."], "notes_on_the_results": {"doubts": ["With 12, 13 in the cell, atoms of the slab move by up to 1.5 Å, which the listed structures don't show. So those energies include a lifting of atoms or a rebuilding of the face, which wasn't searched for itself. They can lie several eV a cell above the lowest, so no further copy's energy is listed between such a row and the next."]}, "run_times": ["a search for a fragment's layers with the learned potential PET-MAD (120 atoms): 2,776 s on 16 vCPUs (AMD EPYC).", "anneals by molecular dynamics, and relaxations with a learned potential, and not DFT, 8 runs (92 to 116 atoms): 90 to 132 s each on one shared H100.", "relaxations with a learned potential, and not DFT, 8 runs (92 to 116 atoms): 1 to 2 s each on one shared H100.", "rev-vdW-DF2 relaxation of a slab in our DFT code, 28 runs (90 to 116 atoms): 31 to 305 s each on 16 vCPUs (AMD EPYC, Intel Xeon).", "rev-vdW-DF2 single point on a slab in our DFT code, with a search for lower electronic states, 10 runs (90 to 116 atoms): 43 to 974 s each on 16 vCPUs (AMD EPYC, Intel Xeon).", "r²SCAN+rVV10 single point on a slab in our DFT code, with a search for lower electronic states, 9 runs (90 to 116 atoms): 107 to 302 s each on 16 vCPUs (AMD EPYC, Intel Xeon).", "optB88-vdW single point on a slab in our DFT code, with a search for lower electronic states, 9 runs (90 to 116 atoms): 32 to 131 s each on 16 vCPUs (AMD EPYC, Intel Xeon).", "RPBE single point on a slab in our DFT code, with a search for lower electronic states, 9 runs (90 to 116 atoms): 35 to 130 s each on 16 vCPUs (AMD EPYC, Intel Xeon).", "rev-vdW-DF2 force constants of an adsorbate by finite differences in our DFT code, 8 runs (92 to 116 atoms): 145 to 469 s each on 16 vCPUs (AMD EPYC, Intel Xeon)."]}